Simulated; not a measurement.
{"formula": "CaNbO3", "space_group": "Pnma", "property": "plasma frequency and Fermi velocity", "method": {"name": "r²SCAN", "program": "The DFT code and BoltzTraP2 26.3.1", "known_error": "In our tests on 28 metals, its plasma frequencies missed the measured ones by 13% in the median and were mostly too high, most of all in the magnets Fe and FeSn, at 1.7 and 2.6 times the measured."}, "notes": ["BoltzTraP2 interpolated the bands from 999 irreducible k-points. The sums over the Fermi surface are at 300 K, without spin–orbit coupling. The plasma frequency is Drude's, unscreened. All electrons are taken to have one mean free path λ, which isn't calculated. Correlations that make electrons heavier are left out."], "structure": {"cell": {"a": 5.654, "b": 7.871, "c": 5.494}, "sites": [["Ca", "4c", 0.0516, 0.25, 0.4904], ["Nb", "4a", 0, 0, 0], ["O", "4c", 0.4748, 0.25, 0.5842], ["O", "8d", 0.2043, 0.5445, 0.6999]], "relaxed_in": "r²SCAN", "starting_structure": "a calculated one from the Materials Project"}, "values": {"plasma_frequency_eV": 4.05, "rms_fermi_velocity_1e5_m_per_s": 4.89, "resistivity_times_mean_free_path_1e-16_ohm_m2": 14.9, "lowest_plasma_frequency_eV": 3.86, "highest_plasma_frequency_eV": 4.22, "resistivity_times_mean_free_path_along_best_axis_1e-16_ohm_m2": 13.6, "resistivity_times_mean_free_path_along_worst_axis_1e-16_ohm_m2": 15.8}, "ground_state": {"method": "r²SCAN", "program": "dft", "energy_above_hull_meV_per_atom": 62, "magnetic_order": "none"}, "notes_on_the_results": {"notes": ["The plasma frequency is 4.22 eV along a, 4.05 along b and 3.86 along c, with a root mean square of 4.05.", "The resistivity times λ is 13.6 × 10⁻¹⁶ Ω m² along a, 15.6 along b and 15.8 along c, with a harmonic mean of 14.9."]}, "run_times": {"this_property": ["r²SCAN single point with band energies, 7 runs (20 atoms, 200 k-points): from 16 s (bands at 64 k-points) to 78 s (bands at 999 k-points) on 16 vCPUs, summing to 4.4 min.", "BoltzTraP2, band interpolation and Boltzmann transport, 4 runs (20 atoms, 6 bands): from 2 s (64 irreducible k-points) to 6 s (999 irreducible k-points) on 4 vCPUs (AMD EPYC), summing to 15 s.", "Together these used 71 vCPU-minutes."]}}